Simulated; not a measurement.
{"formula": "NdGa2", "space_group": "P6/mmm", "property": "electric field gradients and quadrupole couplings", "method": {"name": "r²SCAN", "program": "our DFT code", "known_error": "In our tests on 74 crystals, 83 quadrupole couplings of various elements lay typically 10% from the measured ones, and within 25% four times in five, though small ones can be far off."}, "notes": ["The gradients are for atoms at rest. Vzz is the tensor's principal value of largest size. A coupling is the size of eQVzz/h, for the isotope's tabulated quadrupole moment Q (Stone, IAEA, INDC(NDS)-0833, 2021).", "In our tests on five metals of lanthanides with 4f in the core, each relaxed in both codes, our DFT code's and VASP's gradients at atoms other than the lanthanide and Pt differed by up to a quarter, and small ones and their asymmetries by more.", "Any hyperfine field from the 4f moments of Nd is left out.", "The remaining notes are on the crystal's structure and ground state.", "Nd is calculated as trivalent, with its 4f electrons held in the core, so their moment and levels are left out. Its PAW file is pslibrary's, regenerated with an added f projector that was set by agreement with VASP."], "values": {"sites": {"Nd": {"Vzz_1e21_V_per_m2": null}, "Ga": {"Vzz_1e21_V_per_m2": 0.42, "asymmetry": 0.0, "Vzz_axis": "along c", "isotope": "69Ga", "quadrupole_coupling_size_MHz": 1.75, "highest_NQR_line_MHz": 0.873}}}, "structure": {"cell": {"a": 4.242, "c": 4.323}, "sites": [["Nd", "1a", 0, 0, 0], ["Ga", "2d", "1/3", "2/3", 0.5]], "relaxed_in": "r²SCAN", "starting_structure": "a measured one from the Crystallography Open Database"}, "ground_state": {"method": "r²SCAN", "program": "our DFT code", "energy_above_hull_meV_per_atom": 0, "magnetic_order_without_4f_moments": "none"}, "notes_on_the_results": {"notes": ["In 10²¹ V/m², Vzz comes out as +3.58 (asymmetry 0.00) at Nd. That isn't given as a value, since the 4f electrons are frozen as a round shell, which leaves out their own gradient.", "By Löwdin's projections, Ga's p orbital along the axis of Vzz holds 0.86 electrons, and the two across it 0.77 each on average. These counts move charge from anions to cations, so they compare only between sites with like neighbours, and to about 0.03 electron. In our tests an imbalance of under 0.2 electron followed the gradient poorly."]}, "run_times": {"this_property": ["Our DFT code, r²SCAN single point with electric field gradients (3 atoms, 26×26×26 k-mesh): 9 s on 16 vCPUs (AMD EPYC).", "Our DFT code, r²SCAN single point with electric field gradients (3 atoms, 19×19×19 k-mesh): 11 s on 4 vCPUs (AMD EPYC).", "Our DFT code, r²SCAN single point (3 atoms, 3,840 k-points): 11 s on 4 vCPUs (AMD EPYC).", "Together these used 3.9 vCPU-minutes."]}}